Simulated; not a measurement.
{"formula": "NiI3", "space_group": "R-3", "property": "relaxed structure and formation energy", "method": {"name": "r²SCAN+U+rVV10 (U = 2.4 eV on Ni)", "program": "our DFT code", "known_error": "On oxides and halides with a U in our tests, it missed measured formation enthalpies by 0.03 eV per atom and volumes by 2% on average. Its competing phases and elements may have used any of our builds. Put on one zero, their energies agreed within 0.13 meV per atom in nine of ten, but about one magnetic run in fifty ended in another state."}, "notes": ["A learned potential took the relaxation's first steps, and DFT finished it. No distortion of lower symmetry was looked for, except any that an order of spins or orbitals brings, so the crystal may be unstable against one.", "The values with spin–orbit coupling rest on a further run, with no atom moved and the spins started along c. All the others leave it out. In our tests on six compounds, our DFT code and VASP differed by 0.01 eV per atom on average in the coupling's effect on the formation energy.", "The hull is built from a list of measured and predicted phases of these elements, in the same method. Most of those were relaxed by a learned potential and then loosely by DFT, which in a few left the potential's cell as it was.", "The energies of the metals with a U, and of O₂, F₂ and Cl₂, each have a shift that is fitted to measured formation enthalpies.", "The states at the Fermi level are averaged over about 0.1 eV.", "The formation energy is relative to Ni's fitted energy and solid I₂.", "r²SCAN+U+rVV10 can choose the wrong magnetic order, or give one to a crystal that really has none."], "caution": "Some of these results are doubtful; see the notes after them.", "values": {"formation_energy_eV_per_atom": -0.086, "energy_above_hull_meV_per_atom": 126, "band_gap_eV": 0.0, "states_at_fermi_level_per_eV_per_atom": 0.77, "unenhanced_sommerfeld_coefficient_mJ_per_K2_per_mol_of_atoms": 1.81, "density_g_per_cm3": 5.69, "volume_Å3_per_atom": 32.04, "magnetic_order": "antiferromagnetic", "kind_of_order_is_decided_in_this_method": false, "net_moment_μB_per_formula_unit": 0.0, "formation_energy_with_spin_orbit_eV_per_atom": -0.104, "band_gap_with_spin_orbit_eV": 0.0, "states_at_fermi_level_with_spin_orbit_per_eV_per_atom": 0.76, "dimensions_of_bonding": 2, "is_polar": false, "nearest_neighbours_Å": {"Ni–I": 2.7}, "neighbours": {"Ni": "6 I at 2.70 Å [NiI₆ octahedron]", "I": "2 Ni at 2.70 Å (89° apart)"}, "shortest_distances_of_other_pairs_Å": {"Ni–Ni": 3.79}, "lowest_mixture_of_other_formulas": [{"formula": "NiI2", "space_group": "R-3m", "share_of_atoms": 0.75, "formation_energy_eV_per_atom": -0.283, "structure_is_from": "the Materials Project"}, {"formula": "I2", "share_of_atoms": 0.25}], "energy_above_that_mixture_meV_per_atom": 126}, "structure": {"cell": {"a": 6.566, "c": 20.596}, "sites": [["Ni", "6c", 0, 0, 0.1664], ["I", "18f", 0.0012, 0.3419, 0.4215]], "relaxed_in": "r²SCAN+U+rVV10 (U = 2.4 eV on Ni)", "before_relaxation": {"source": "a calculated one, made by putting other elements into a structure from the Materials Project or the Crystallography Open Database and relaxing it with the learned potential PET-OMat", "space_group": "R-3", "cell": {"a": 6.79, "c": 21.147}, "sites": [["Ni", "6c", 0, 0, 0.1664], ["I", "18f", 0.0007, 0.3644, 0.4282]]}}, "notes_on_the_results": {"notes": ["Through its 6 I, Ni shares edges with 3 Ni.", "The strongest bonds, judged by their lengths, form layers, and the shortest contact between those is I–I at 4.23 Å.", "Another structure of this formula, one from OQMD in space group C2/m, lies 2 meV per atom below the crystal, which counts as a tie, and has nearly the same volume.", "The magnetic order is undecided, since the lowest states are too close to rank with confidence.", "Occupations of the d shells' natural orbitals, out of 1 for each spin, with U = 2.4 eV on Ni: Ni, majority 1.00, 0.99 × 2, 0.98 × 2 and minority 0.99 × 3, 0.30 × 2.", "The electrons with a U may settle in several states, and this is the lowest that a search found in this cell.", "The crystal comes out as a metal with its U, which suits insulators: a U favours moments, and an order of charges or orbitals that would open a gap can be missed."]}, "run_times": {"relaxation_and_ground_state": ["Our DFT code, r²SCAN+U+rVV10 single point, 16 runs: from 8 s (8 atoms, 81 k-points, light settings) to 68 s (8 atoms, 50 k-points, spin-polarised) on 4 vCPUs, summing to 6.1 min.", "Our DFT code, r²SCAN+U+rVV10 single point, 9 runs (spin-polarised, light settings): from 6 s (8 atoms, 4×4×4 k-mesh) to 21 s (16 atoms, 64 k-points) on 16 vCPUs (AMD EPYC), summing to 1.8 min.", "Our DFT code, r²SCAN+U+rVV10 single point, 3 runs (16 atoms, spin-polarised, light settings): from 3 s (32 k-points) to 4 s (64 k-points) on one H100 GPU, summing to 10 s.", "Our DFT code, r²SCAN+U+rVV10 search for the lowest filling of the orbitals, 2 runs (16 k-points, spin-polarised, light settings): 16 s (8 atoms) and 21 s (16 atoms) on 4 vCPUs.", "Our DFT code, r²SCAN+U+rVV10 relaxation (8 atoms, 196 k-points, spin-polarised, 7 steps): 2.0 min on 4 vCPUs (Intel Xeon Platinum 8259CL).", "Our DFT code, r²SCAN+U+rVV10 relaxation, 3 runs (spin-polarised): from 34 s (8 atoms, 432 k-points, 4 steps) to 62 s (8 atoms, 8×8×8 k-mesh, 4 steps) on 16 vCPUs, summing to 2.2 min.", "Our DFT code, r²SCAN+U+rVV10 single point with band energies (16 atoms, 256 k-points, bands at 70 k-points, spin-polarised): 83 s on 16 vCPUs (Intel Xeon).", "Our DFT code, r²SCAN+U+rVV10 single point with density of states (16 atoms, 49 k-points, 392-point k-mesh for the density of states, spin-polarised): 4 s on one H100 GPU.", "Our DFT code, r²SCAN+U+rVV10+SOC single point with density of states (16 atoms, 49 k-points, 392-point k-mesh for the density of states): 9.8 min on 16 vCPUs (AMD EPYC).", "Together these used 4.6 vCPU-hours and 14 s of an H100."]}}